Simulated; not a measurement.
{"formula": "SrMoO4", "space_group": "P2_1/c", "property": "point defect", "of": {"defect": "O vacancy", "site": ["O", "4e", 0.1239, 0.6498, 0.6116]}, "method": {"name": "r²SCAN supercell at one k-point, searched from several starting structures in PBEsol, corrected for its size, and set against HSE06's band edges", "program": "VASP 6.6.1, with our DFT code for the band edges and the permittivity, our DFT code for the search for higher spins, and pydefect 0.10.1 for the correction", "known_error": "Seven anion vacancies' levels were 0.6 eV from measured ones on average; formation energies were 0.5 eV off for Schottky and Frenkel pairs, nearly all in halides, and a like calculation of neutral oxygen vacancies was 0.8 eV off."}, "notes": ["The remaining notes are on the crystal's structure and ground state.", "In a wide-gap oxide of Ti, V, Nb, Ta, Mo or W, the gap in r²SCAN is typically 0 to 15% below the measured edge of absorption, by our tests."], "caution": "Some of these results are doubtful; see the notes after them.", "values": {"host_band_gap_eV": 5.74, "stable_charges": [2, 1, 0, -1, -2], "transition_levels": [{"charges": "+2/+1", "above_valence_band_eV": 3.95, "below_conduction_band_eV": 1.79}, {"charges": "+1/0", "above_valence_band_eV": 4.09, "below_conduction_band_eV": 1.65}, {"charges": "0/-1", "above_valence_band_eV": 5.27, "below_conduction_band_eV": 0.48}, {"charges": "-1/-2", "above_valence_band_eV": 5.6, "below_conduction_band_eV": 0.14}], "formation_energy_with_fermi_level_at_valence_band_top_eV": {"+2": -6.17, "+1": -2.21, "0": 1.88, "-1": 7.15, "-2": 12.75}, "formation_energy_with_fermi_level_in_mid_gap_eV": -0.42, "growth_for_these_energies": {"favours_the_defect": "most", "chemical_potentials_from_elements_at_0_K_eV": {"O": -3.13}, "in_equilibrium_with": ["solid SrMoO₃ from the Materials Project"]}, "opposite_growth": {"chemical_potentials_from_elements_at_0_K_eV": {"O": -1.1}, "in_equilibrium_with": ["O₂ gas at 1000 K and 1 bar"], "adds_to_formation_energy_eV": 2.03}, "unpaired_electrons": {"+2": 0, "+1": 1, "0": 0, "-1": 1, "-2": 2}, "capture_of_a_carrier": {"charge_before": 1, "captures": "hole", "zero_phonon_line_eV": 3.95, "relaxation_energy_eV": 0.99, "mean_phonon_energy_meV": 71, "huang_rhys_factor": null, "classical_barrier_to_nonradiative_capture_eV": 2.21, "emission_peak_if_radiative_eV": 2.96, "emission_width_at_300_K_eV": 0.67}}, "structure": {"cell": {"a": 7.088, "b": 7.521, "c": 8.726, "beta": 126.66}, "sites": [["Sr", "4e", 0.1727, 0.1522, 0.2731], ["Mo", "4e", 0.3152, 0.6653, 0.1965], ["O", "4e", 0.1239, 0.6498, 0.6116], ["O", "4e", 0.1845, 0.0025, 0.7486], ["O", "4e", 0.3373, 0.6043, 0.0128], ["O", "4e", 0.392, 0.2188, 0.113]], "relaxed_in": "r²SCAN", "starting_structure": "a guess, made by putting other elements into another crystal's structure, and relaxing or resizing it with learned potentials"}, "ground_state": {"method": "r²SCAN", "program": "our DFT code", "energy_above_hull_meV_per_atom": 53, "magnetic_order": "none"}, "notes_on_the_results": {"notes": ["Charges from +2 to −2 were calculated, in a supercell of 72 atoms whose images lie 10.3 Å apart. There, at one mean-value k-point, away from Γ, VASP relaxed 13 defect structures with PBEsol, and then, with r²SCAN, the best at each charge that the defect held. A relaxation stops, often at its first step in the second functional, once it is predicted to gain under 4 meV more in the first or 8 meV in the second, and that gain is counted. One that runs out of steps may have up to 50 meV left. The size correction (after Kumagai and Oba) uses a static permittivity of 7.6 to 11.5 by axis. Of three sites it is on the one that is lowest in PBEsol at a charge of +2. Its other charges were started only there, and on another site its levels may differ. Of the four sites that O has, only three were calculated.", "Aligned by the mean electrostatic potential, HSE06's valence-band top lies 0.71 eV below r²SCAN's, and its conduction-band bottom 0.40 eV above r²SCAN's, whose gap is 4.64 eV with the supercell's settings. Unless it is said below, a deep level stays put while those edges move, so its depth changes by that edge's shift.", "At a charge of +2, one O atom nearby moves 2.0 Å, to lie between two empty sites, and then has 1 Mo at 1.74 Å and 1 Sr at 2.49 Å. At a charge of +1, with one unpaired electron and 75% of the atoms' spin on one Mo, one O atom nearby moves 2.0 Å, to lie between two empty sites, and then has 1 Mo at 1.75 Å and 1 Sr at 2.46 Å. At a charge of 0, its nearest Mo (at first 1.77 Å away) moves by under 0.05 Å on average. At a charge of −1, with one unpaired electron and 79% of the atoms' spin on one Mo, its nearest Mo (at first 1.77 Å away) moves by under 0.05 Å on average. At a charge of −2, with two unpaired electrons and 80% of the atoms' spin on two Mo, its nearest Mo (at first 1.77 Å away) moves by under 0.05 Å on average.", "Where a closed shell's last filled and first empty orbitals lay close in energy and were at least partly localised, our DFT code relaxed it in r²SCAN both without spin and as a triplet. For the charge of −2, where they lay 0.18 eV apart, the triplet was then relaxed in VASP too, and there it lies 0.34 eV lower than the closed shell, and so takes its place. No state with opposed spins and no net moment was sought.", "At a charge of +1 the defect can capture a hole from the valence-band top, which frees 3.95 eV. The atoms then move, by 4.3 amu^½ Å in mass-weighted distance, and give 0.99 eV to phonons, so the emission peaks at 2.96 eV. Of that relaxation, 0.30 eV is the correction for the cell's size, mostly for the ions' polarisation beyond it. The motion and its forces are only those within the cell. By the forces that set off that motion, the phonons' mean energy is 71 meV, and so the Huang–Rhys factor is 14. That makes the band 0.63 eV wide at half its height in the cold, and 0.67 eV at 300 K. The two states' parabolas cross 2.2 eV up, which is the classical barrier to capture without light. Any error in HSE06's gap passes into these energies. Stiff modes rule the phonons' mean energy, and far softer ones the atoms' motion, so that Huang–Rhys factor can't be trusted. The hole is taken from its band's edge, though by this method it first traps itself in this crystal, by 0.77 eV, which would lower the zero-phonon line by as much. In our tests in GaN, this method's emission peaks were 0.15 to 0.9 eV too low.", "At a charge of +1 at least one starting structure didn't settle, or rearranged the whole cell, and is left out. That near the conduction-band bottom, and at so high a charge, (−1/−2) may not lie in the gap at all, given the error of the correction for the cell's size.", "O₂ is taken as no richer than at 1000 K and 1 bar, and all else is at 0 K. With the Fermi level less than 3.08 eV above the valence-band top its energy is below zero, so it would form until it had pushed the Fermi level back.", "The level (−1/−2) lies inside r²SCAN's own conduction band, and would leave the gap if it moved with that edge to HSE06's. By this method, the last electron at a charge of −1 and −2 is bound hardly more deeply, if at all, than one that traps itself in the perfect crystal, which gains 1.10 eV with its self-interaction avoided. So it may belong or pass to the host, and those charges may not be stable. The charge +1 is stable by only 0.07 eV, which is within this method's error, so it may not be stable at all. Each charge's spin was chosen at a k-point that splits degenerate levels, and in PBEsol unless another came close there or a triplet was run as above, so a higher one may be the true one. Only the nearest neighbours are listed, so longer bonds may be left out. In such a compound of Mo, HSE06's gap may be too wide as well as too narrow, and the levels' depths err with it. The edges' error also passes into the formation energies of charged states, and of those with a shallow or localised carrier.", "The remaining notes are on the crystal's structure and ground state.", "The crystal lies 53 meV per atom above another structure of this formula, one from the Materials Project in space group I4_1/a."]}, "run_times": {"this_property": ["Our DFT code, r²SCAN single point (24 atoms, 30 k-points): 12 s on 4 vCPUs (AMD EPYC).", "Our DFT code, HSE06 single point with band energies (24 atoms, 20 k-points, bands at 5 k-points): 2.6 min on 16 vCPUs (AMD EPYC).", "Our DFT code, r²SCAN single point with band energies (24 atoms, 48 k-points, bands at 4 k-points): 15 s on 4 vCPUs (AMD EPYC).", "Our DFT code, r²SCAN DFPT Γ-point phonons, permittivity and Born charges with their ground state (24 atoms, 30 k-points, further k-points of its own for the field's response): 71 s on 16 vCPUs (AMD EPYC).", "pydefect, finite-size charge corrections, 18 runs: 2 to 3 s each on 4 vCPUs, summing to 43 s.", "Our DFT code, r²SCAN relaxation of a supercell's atoms, to compare its spins, 2 runs (71 atoms, 1 k-point): 2.0 min (2 steps) and 23 min (spin-polarised, 9 steps) on 4 vCPUs (Intel Xeon).", "Its runs, timed or not, include those on the perfect crystal, and any on an element, but not those behind its hull of competing phases."]}}